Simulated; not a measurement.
{"series": "A molecule parts over two of the surface's atoms (the proton's relay: none; the surface: GaN(0001), with OH on three in four of the top Ga atoms and H₂O on the rest; the atoms to which its halves are drawn: Ga and OH)", "what_changes": "the etchant", "about": "These values are gathered from the members' own records, and the series may have further members that aren't given here. A pair of members is compared in the methods that have both. The methods disagree on it if two put it in opposite orders, each by more than any stated margin, and it's otherwise too close to tell if one is within that margin. Signs are counted likewise. A percentage is null where the mean size is within the margin. Agreement between methods doesn't show that they're right.", "quantities": [{"quantity": "the barrier from the lowest earlier minimum on the surface to the saddle, in eV", "methods_and_checks": ["Plane-wave PAW DFT on slabs in the DFT code, with no zero-point terms. A learned potential proposed the structures, r²SCAN+rVV10 converged them, and any other method is a single point on those. This sort of step hasn't been checked against measurements. Where 17 saddles from the same search were set against experiments, mostly for small molecules on silicon and metals, r²SCAN+rVV10's energy from the gas was off by 0.38 eV on average (70% of their mean size), and too low in 16. RPBE has no dispersion term, so can put a state that dispersion binds, as it does a large adsorbed molecule, far too high. The methods' agreement is therefore also counted without it."], "members": [{"member": "HBr", "note": "Its own record lists a doubt. Its path starts with one bond already parted, for which no saddle was located. Its saddle is very loose, or another motion's.", "r²SCAN+rVV10": 0.26, "HSE06-D3(BJ)": 0.29, "rev-vdW-DF2": 0.29, "RPBE": 0.38, "ωB97M-V": 0.19}, {"member": "HCl", "note": "Its own record lists a doubt. Its path starts with one bond already parted, for which no saddle was located. Its saddle is very loose, or another motion's.", "r²SCAN+rVV10": 0.07, "HSE06-D3(BJ)": 0.09, "rev-vdW-DF2": 0.1, "RPBE": 0.25, "ωB97M-V": 0.05}, {"member": "HF", "note": "Only a later part of the step has a saddle."}, {"member": "HI", "note": "No saddle was found, and the barrier is unknown."}], "agreement": {"margin": 0.03, "all methods but RPBE": {"on_each_member's_sign": {"agree": 2, "disagree": 0}, "on_each_pair's_order": {"agree": 1, "disagree": 0}}, "all methods": {"on_each_member's_sign": {"agree": 2, "disagree": 0}, "on_each_pair's_order": {"agree": 1, "disagree": 0}}, "HSE06-D3(BJ) against r²SCAN+rVV10": {"on_each_member's_sign": {"agree": 2, "disagree": 0}, "on_each_pair's_order": {"agree": 1, "disagree": 0}, "mean_difference": 0.025, "mean_absolute_difference_as_percent_of_the_mean_size": 15.2, "mean_absolute_difference_in_changes_between_members_as_percent_of_their_mean_size": 5.3}, "rev-vdW-DF2 against r²SCAN+rVV10": {"on_each_member's_sign": {"agree": 2, "disagree": 0}, "on_each_pair's_order": {"agree": 1, "disagree": 0}, "mean_difference": 0.03, "mean_absolute_difference_as_percent_of_the_mean_size": 18.2, "mean_absolute_difference_in_changes_between_members_as_percent_of_their_mean_size": 0.0}, "ωB97M-V against r²SCAN+rVV10": {"on_each_member's_sign": {"agree": 2, "disagree": 0}, "on_each_pair's_order": {"agree": 1, "disagree": 0}, "mean_difference": -0.045, "mean_absolute_difference_as_percent_of_the_mean_size": 27.3, "mean_absolute_difference_in_changes_between_members_as_percent_of_their_mean_size": 26.3}, "RPBE against r²SCAN+rVV10": {"on_each_member's_sign": {"agree": 2, "disagree": 0}, "on_each_pair's_order": {"agree": 1, "disagree": 0}, "mean_difference": 0.15, "mean_absolute_difference_as_percent_of_the_mean_size": 90.9, "mean_absolute_difference_in_changes_between_members_as_percent_of_their_mean_size": 31.6}}}, {"quantity": "the largest rise on the whole way from the reactants to the products, any desorption included, in eV", "methods_and_checks": ["Plane-wave PAW DFT on slabs in the DFT code, with no zero-point terms. A learned potential proposed the structures, r²SCAN+rVV10 converged them, and any other method is a single point on those. This sort of step hasn't been checked against measurements. Where 17 saddles from the same search were set against experiments, mostly for small molecules on silicon and metals, r²SCAN+rVV10's energy from the gas was off by 0.38 eV on average (70% of their mean size), and too low in 16. RPBE has no dispersion term, so can put a state that dispersion binds, as it does a large adsorbed molecule, far too high. The methods' agreement is therefore also counted without it."], "members": [{"member": "HBr", "note": "Its own record lists a doubt. Its path starts with one bond already parted, for which no saddle was located. In r²SCAN+rVV10 its surface after the step lies 0.19 eV above the lowest product found, so a better way to the gas may need up to that much less. Once what leaves is taken away, Br133 moves by 2.6 Å and bonds to Ga86. No path with both motions was calculated, and one may rise higher.", "r²SCAN+rVV10": 0.39, "HSE06-D3(BJ)": 0.31, "rev-vdW-DF2": 0.36, "RPBE": 0.67, "ωB97M-V": 0.19}, {"member": "HCl", "note": "Its own record lists a doubt. Its path starts with one bond already parted, for which no saddle was located. In r²SCAN+rVV10 its surface after the step lies 0.36 eV above the lowest product found, so a better way to the gas may need up to that much less. Once what leaves is taken away, Cl133 moves by 2.6 Å and bonds to Ga94. No path with both motions was calculated, and one may rise higher.", "r²SCAN+rVV10": 0.52, "HSE06-D3(BJ)": 0.39, "rev-vdW-DF2": 0.38, "RPBE": 0.4, "ωB97M-V": 0.33}, {"member": "HF", "note": "Only a later part of the step has a saddle."}, {"member": "HI", "note": "No saddle was found, and the barrier is unknown."}], "agreement": {"margin": 0.03, "all methods but RPBE": {"on_each_member's_sign": {"agree": 2, "disagree": 0}, "on_each_pair's_order": {"agree": 0, "disagree": 0, "too_close_to_tell": 1}}, "all methods": {"on_each_member's_sign": {"agree": 2, "disagree": 0}, "on_each_pair's_order": {"agree": 0, "disagree": 1}}, "HSE06-D3(BJ) against r²SCAN+rVV10": {"on_each_member's_sign": {"agree": 2, "disagree": 0}, "on_each_pair's_order": {"agree": 1, "disagree": 0}, "mean_difference": -0.105, "mean_absolute_difference_as_percent_of_the_mean_size": 23.1, "mean_absolute_difference_in_changes_between_members_as_percent_of_their_mean_size": 38.5}, "rev-vdW-DF2 against r²SCAN+rVV10": {"on_each_member's_sign": {"agree": 2, "disagree": 0}, "on_each_pair's_order": {"agree": 0, "disagree": 0, "too_close_to_tell": 1}, "mean_difference": -0.085, "mean_absolute_difference_as_percent_of_the_mean_size": 18.7, "mean_absolute_difference_in_changes_between_members_as_percent_of_their_mean_size": 84.6}, "ωB97M-V against r²SCAN+rVV10": {"on_each_member's_sign": {"agree": 2, "disagree": 0}, "on_each_pair's_order": {"agree": 1, "disagree": 0}, "mean_difference": -0.195, "mean_absolute_difference_as_percent_of_the_mean_size": 42.9, "mean_absolute_difference_in_changes_between_members_as_percent_of_their_mean_size": 7.7}, "RPBE against r²SCAN+rVV10": {"on_each_member's_sign": {"agree": 2, "disagree": 0}, "on_each_pair's_order": {"agree": 0, "disagree": 1}, "mean_difference": 0.08, "mean_absolute_difference_as_percent_of_the_mean_size": 44.0, "mean_absolute_difference_in_changes_between_members_as_percent_of_their_mean_size": 307.7}}}, {"quantity": "the saddle's energy from the gas, in eV", "methods_and_checks": ["Plane-wave PAW DFT on slabs in the DFT code, with no zero-point terms. A learned potential proposed the structures, r²SCAN+rVV10 converged them, and any other method is a single point on those. This sort of step hasn't been checked against measurements. Where 17 saddles from the same search were set against experiments, mostly for small molecules on silicon and metals, r²SCAN+rVV10's energy from the gas was off by 0.38 eV on average (70% of their mean size), and too low in 16. RPBE has no dispersion term, so can put a state that dispersion binds, as it does a large adsorbed molecule, far too high. The methods' agreement is therefore also counted without it."], "members": [{"member": "HBr", "note": "Its own record lists a doubt. Its path starts with one bond already parted, for which no saddle was located. Its saddle is very loose, or another motion's.", "r²SCAN+rVV10": -0.63, "HSE06-D3(BJ)": -0.68, "rev-vdW-DF2": -0.5, "RPBE": 0.11, "ωB97M-V": -0.47}, {"member": "HCl", "note": "Its own record lists a doubt. Its path starts with one bond already parted, for which no saddle was located. Its saddle is very loose, or another motion's.", "r²SCAN+rVV10": -0.57, "HSE06-D3(BJ)": -0.57, "rev-vdW-DF2": -0.49, "RPBE": 0.16, "ωB97M-V": -0.37}, {"member": "HF", "note": "Only a later part of the step has a saddle."}, {"member": "HI", "note": "No saddle was found, and the barrier is unknown."}], "agreement": {"margin": 0.03, "all methods but RPBE": {"on_each_member's_sign": {"agree": 2, "disagree": 0}, "on_each_pair's_order": {"agree": 0, "disagree": 0, "too_close_to_tell": 1}}, "all methods": {"on_each_member's_sign": {"agree": 0, "disagree": 2}, "on_each_pair's_order": {"agree": 0, "disagree": 0, "too_close_to_tell": 1}}, "HSE06-D3(BJ) against r²SCAN+rVV10": {"on_each_member's_sign": {"agree": 2, "disagree": 0}, "on_each_pair's_order": {"agree": 1, "disagree": 0}, "mean_difference": -0.025, "mean_absolute_difference_as_percent_of_the_mean_size": 4.2, "mean_absolute_difference_in_changes_between_members_as_percent_of_their_mean_size": 83.3}, "rev-vdW-DF2 against r²SCAN+rVV10": {"on_each_member's_sign": {"agree": 2, "disagree": 0}, "on_each_pair's_order": {"agree": 0, "disagree": 0, "too_close_to_tell": 1}, "mean_difference": 0.105, "mean_absolute_difference_as_percent_of_the_mean_size": 17.5, "mean_absolute_difference_in_changes_between_members_as_percent_of_their_mean_size": 83.3}, "ωB97M-V against r²SCAN+rVV10": {"on_each_member's_sign": {"agree": 2, "disagree": 0}, "on_each_pair's_order": {"agree": 1, "disagree": 0}, "mean_difference": 0.18, "mean_absolute_difference_as_percent_of_the_mean_size": 30.0, "mean_absolute_difference_in_changes_between_members_as_percent_of_their_mean_size": 66.7}, "RPBE against r²SCAN+rVV10": {"on_each_member's_sign": {"agree": 0, "disagree": 2}, "on_each_pair's_order": {"agree": 1, "disagree": 0}, "mean_difference": 0.735, "mean_absolute_difference_as_percent_of_the_mean_size": 122.5, "mean_absolute_difference_in_changes_between_members_as_percent_of_their_mean_size": 16.7}}}, {"quantity": "the reaction energy, in eV", "methods_and_checks": ["Plane-wave PAW DFT on slabs in the DFT code, with no zero-point terms. A learned potential proposed the structures, r²SCAN+rVV10 converged them, and any other method is a single point on those. This sort of step hasn't been checked against measurements. Where 17 saddles from the same search were set against experiments, mostly for small molecules on silicon and metals, r²SCAN+rVV10's energy from the gas was off by 0.38 eV on average (70% of their mean size), and too low in 16. RPBE has no dispersion term, so can put a state that dispersion binds, as it does a large adsorbed molecule, far too high. The methods' agreement is therefore also counted without it."], "members": [{"member": "HBr", "note": "Its own record lists a doubt. It's to the lowest product found. The path's own is -0.50 eV in r²SCAN+rVV10.", "r²SCAN+rVV10": -0.69, "HSE06-D3(BJ)": -0.85, "rev-vdW-DF2": -0.63, "RPBE": -0.44, "ωB97M-V": -0.71}, {"member": "HCl", "note": "Its own record lists a doubt. It's to the lowest product found. The path's own is -0.25 eV in r²SCAN+rVV10.", "r²SCAN+rVV10": -0.61, "HSE06-D3(BJ)": -0.72, "rev-vdW-DF2": -0.57, "RPBE": -0.44, "ωB97M-V": -0.63}, {"member": "HF", "note": "Its own record lists a doubt. It's to the lowest product found. The path's own is -0.29 eV in r²SCAN+rVV10.", "r²SCAN+rVV10": -0.35, "HSE06-D3(BJ)": -0.32, "rev-vdW-DF2": -0.33, "RPBE": -0.47, "ωB97M-V": -0.31}, {"member": "HI", "note": "Its own record lists a doubt.", "r²SCAN+rVV10": -0.62, "HSE06-D3(BJ)": -0.88, "rev-vdW-DF2": -0.57, "RPBE": -0.28, "ωB97M-V": -0.67}], "agreement": {"margin": 0.03, "all methods but RPBE": {"on_each_member's_sign": {"agree": 4, "disagree": 0}, "on_each_pair's_order": {"agree": 4, "disagree": 0, "too_close_to_tell": 2}}, "all methods": {"on_each_member's_sign": {"agree": 4, "disagree": 0}, "on_each_pair's_order": {"agree": 0, "disagree": 2, "too_close_to_tell": 4}}, "HSE06-D3(BJ) against r²SCAN+rVV10": {"on_each_member's_sign": {"agree": 4, "disagree": 0}, "on_each_pair's_order": {"agree": 4, "disagree": 0, "too_close_to_tell": 2}, "mean_difference": -0.125, "mean_absolute_difference_as_percent_of_the_mean_size": 24.7, "mean_absolute_difference_in_changes_between_members_as_percent_of_their_mean_size": 89.3}, "rev-vdW-DF2 against r²SCAN+rVV10": {"on_each_member's_sign": {"agree": 4, "disagree": 0}, "on_each_pair's_order": {"agree": 5, "disagree": 0, "too_close_to_tell": 1}, "mean_difference": 0.0425, "mean_absolute_difference_as_percent_of_the_mean_size": 7.5, "mean_absolute_difference_in_changes_between_members_as_percent_of_their_mean_size": 12.6}, "ωB97M-V against r²SCAN+rVV10": {"on_each_member's_sign": {"agree": 4, "disagree": 0}, "on_each_pair's_order": {"agree": 5, "disagree": 0, "too_close_to_tell": 1}, "mean_difference": -0.0125, "mean_absolute_difference_as_percent_of_the_mean_size": 5.7, "mean_absolute_difference_in_changes_between_members_as_percent_of_their_mean_size": 26.2}, "RPBE against r²SCAN+rVV10": {"on_each_member's_sign": {"agree": 4, "disagree": 0}, "on_each_pair's_order": {"agree": 1, "disagree": 1, "too_close_to_tell": 4}, "mean_difference": 0.16, "mean_absolute_difference_as_percent_of_the_mean_size": 38.8, "mean_absolute_difference_in_changes_between_members_as_percent_of_their_mean_size": 141.7}}}]}